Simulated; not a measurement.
{"formula": "Na6SbF12", "space_group": "R-3", "property": "magnetic ground state among collinear orders", "method": {"name": "r²SCAN", "program": "dft", "known_error": "On oxides and halides that come out as metals without a U in our tests, it told rightly whether a magnet has a net moment or is an antiferromagnet in 25 of 44, and gave moments to 32 of 38 that have no magnetic order. Its competing phases and elements may have used any of our builds. Put on one zero, their energies agreed within 0.13 meV per atom in nine of ten, but about one magnetic run in fifty ended in another state."}, "notes": ["The moments are spins alone, and a site's is that within a sphere whose radius is about 0.4 of its atom's shortest bond.", "A label such as F1 counts that element's sites, in the structure's order.", "The values with spin–orbit coupling rest on a further run, with no atom moved and the spins started along c. All the others leave it out.", "r²SCAN can give a metal moments that are too large, or that the real one lacks, and can choose the wrong order."], "caution": "Some of these results are doubtful; see the notes after them.", "values": {"magnetic_order": "ferromagnetic", "kind_of_order_is_decided_in_this_method": false, "net_moment_μB_per_formula_unit": 1.0, "magnetisation_T": 0.043, "site_moments_μB": {"F1": 0.17}, "spin_polarisation_at_fermi_level_percent": -100, "whole_band_gap_of_the_insulating_spin_eV": 4.75, "with_spin_orbit": {"sizes_of_spin_moments_μB": {"F": {"from": 0.0, "to": 0.16}}, "net_spin_moment_μB_per_formula_unit": 1.0}, "without_it_on_the_same_k_points": {"sizes_of_spin_moments_μB": {"F": {"from": 0.0, "to": 0.17}}, "net_spin_moment_μB_per_formula_unit": 1.0}, "list_of_orders": [{"order": "parallel spins", "energy_meV_per_magnetic_atom": 0}, {"order": "parallel spins on F1 with the smaller F1 opposed (0.2 μB on only 1/3 of the F)", "energy_meV_per_magnetic_atom": 3.5}, {"order": "no moments", "energy_meV_per_magnetic_atom": 21}]}, "structure": {"cell": {"a": 10.016, "c": 9.413}, "sites": [["Na", "18f", 0.0195, 0.2336, 0.6317], ["Sb", "3a", 0, 0, 0], ["F", "18f", 0.0162, 0.2228, 0.393], ["F", "18f", 0.0196, 0.1647, 0.8855]], "relaxed_in": "r²SCAN", "starting_structure": "a calculated one from the Alexandria database"}, "ground_state": {"method": "r²SCAN", "program": "dft", "energy_above_hull_meV_per_atom": 70}, "notes_on_the_results": {"notes": ["A rougher run with slight opposed spins ended close enough in energy to parallel spins that those may not be the lowest, so the kind of order isn't decided.", "By their coarse meshes of k-points, the list's energies can be several meV off.", "The polarisation is averaged over about 0.1 eV, and is negative since it favours the minority spin.", "This is the lowest state found from seven collinear starts. The list's distances and energies, per magnetic atom, are from rougher runs with fewer k-points, on the structure relaxed from parallel spins. With the full k-points, and relaxed only where that promised a gain, the best other state lies 21 meV per magnetic atom higher. One rougher run, whose opposed spins are slight within the atomic spheres, ended 5.9 meV per magnetic atom above parallel spins, and isn't counted among the other states. So parallel spins may lead by less or not at all. The atoms that count as magnetic here are half of the F.", "The ground state's Fermi level lies less than 0.1 eV below a gap of about 4.3 eV, with 1 hole between them for every 19 atoms. It is a half-metal, with its gap in the majority spin. The crystal's carriers and moments are those of holes in its anions' p bands. A functional without exact exchange spreads such holes too far, and so can a hybrid on the same symmetric structure. A real crystal would probably trap them, on single anions or in bonds between two, and not be a magnetic metal."]}}